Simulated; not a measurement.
{"formula": "NiSbS", "space_group": "P2_13", "property": "relaxed structure and formation energy", "method": {"name": "r²SCAN", "program": "dft", "known_error": "On compounds other than oxides and halides in our tests, it missed measured formation enthalpies by 0.06 eV per atom and volumes by 1.6% on average. Its competing phases and elements may have used any of our builds. Put on one zero, their energies agreed within 0.13 meV per atom in nine of ten, but about one magnetic run in fifty ended in another state."}, "notes": ["A learned potential took the relaxation's first steps, and DFT finished it. No distortion of lower symmetry was looked for, except any that an order of spins or orbitals brings, so the crystal may be unstable against one.", "The values with spin–orbit coupling rest on a further run, with no atom moved. All the others leave it out.", "The hull is built from a list of measured and predicted phases of these elements, in the same method. Most of those were relaxed by a learned potential and then loosely by DFT, which in a few left the potential's cell as it was.", "In our tests the cohesive energies of 22 transition metals missed by 0.4 eV per atom on average, and a compound carries its elements' errors in proportion.", "The states at the Fermi level are averaged over about 0.1 eV."], "caution": "Some of these results are doubtful; see the notes after them.", "values": {"formation_energy_eV_per_atom": -0.35, "energy_above_hull_meV_per_atom": 0, "cohesive_energy_eV_per_atom": 3.73, "band_gap_eV": 0.0, "states_at_fermi_level_per_eV_per_atom": 0.4, "unenhanced_sommerfeld_coefficient_mJ_per_K2_per_mol_of_atoms": 0.95, "density_g_per_cm3": 6.76, "volume_Å3_per_atom": 17.41, "magnetic_order": "none", "formation_energy_with_spin_orbit_eV_per_atom": -0.348, "band_gap_with_spin_orbit_eV": 0.0, "states_at_fermi_level_with_spin_orbit_per_eV_per_atom": 0.41, "dimensions_of_bonding": 3, "is_polar": false, "nearest_neighbours_Å": {"Ni–S": 2.38, "Sb–S": 2.53}, "neighbours": {"Ni": "3 S at 2.38 Å and 3 Sb at 2.55 Å", "Sb": "1 S at 2.53 Å and 3 Ni at 2.55 Å [6 more S at 3.28 to 3.37 Å]", "S": "3 Ni at 2.38 Å and 1 Sb at 2.53 Å"}, "shortest_distances_of_other_pairs_Å": {"Sb–Sb": 3.63}, "lowest_mixture_of_other_formulas": [{"formula": "NiS", "space_group": "P6_3/mmc", "share_of_atoms": 0.417, "formation_energy_eV_per_atom": -0.486}, {"formula": "NiSb2", "space_group": "Pnnm", "share_of_atoms": 0.375, "formation_energy_eV_per_atom": -0.193, "structure_is_from": "the Materials Project"}, {"formula": "Sb2S3", "space_group": "Pnma", "share_of_atoms": 0.208, "formation_energy_eV_per_atom": -0.304, "structure_is_from": "the Materials Project"}], "energy_above_that_mixture_meV_per_atom": -12}, "measured": ["Measured at an unlisted temperature: a = 5.934 Å (Foecker and Jeitschko, Journal of Solid State Chemistry, 2001; COD 9012259). The relaxed volume is 0.1% smaller. In the measured cell, the relaxed fractional coordinates put every atom within 0.02 Å of its measured place.", "The measured hardness is 5.2 GPa, a mean Vickers hardness, under 0.98 N, by microindentation, on grains of the natural mineral (Young, thesis, 1961).", "The measured resistivity is 40 μΩ cm, at room temperature, by a four-probe method (Miyata, thesis, 2017).", "Measured: density 6.65 g/cm³ (ullmannite).", "Measured: density 6.6 g/cm³ (ullmannite).", "Measured: density 6.65 g/cm³ (ullmannite, specific gravity of mineral).", "Measured: volume 17.41 Å³/atom (diffraction).", "Measured: volume 16.95 Å³/atom (diffraction)."], "structure": {"cell": {"a": 5.933}, "sites": [["Ni", "4a", 0.2669, 0.2669, 0.2669], ["Sb", "4a", 0.6227, 0.6227, 0.6227], ["S", "4a", 0.869, 0.869, 0.869]], "relaxed_in": "r²SCAN", "before_relaxation": {"source": "a measured one from the Crystallography Open Database", "space_group": "P2_13", "cell": {"a": 5.934}, "sites": [["Ni", "4a", 0.2688, 0.2688, 0.2688], ["Sb", "4a", 0.6233, 0.6233, 0.6233], ["S", "4a", 0.8688, 0.8688, 0.8688]]}}, "notes_on_the_results": {"notes": ["Through its 3 S, Ni shares corners with 6 Ni (Ni–S–Ni 117°). That count leaves out Sb.", "The formation energy is relative to ferromagnetic fcc Ni, rhombohedral Sb and orthorhombic S₈.", "Another structure of this formula, one built by analogy with a form of CoSbS, in space group Pbca, lies 14 meV per atom above the crystal.", "Not all of this formula's structures in our list were calculated, and another may lie nearer to the crystal in energy than the one that is 14 meV per atom higher.", "The relaxed crystal is itself among the listed phases, one from the Materials Project, and the Materials Project or the COD lists a sample in its space group.", "No lower state came from starting with parallel or opposed spins. The first, coarse run had moments, which died in the relaxation."]}, "run_times": {"relaxation_and_ground_state": ["r²SCAN single point, 7 runs (12 atoms): from 8 s (250 k-points, light settings) to 24 s (250 k-points, spin-polarised, light settings) on 4 vCPUs (AMD EPYC), summing to 1.9 min.", "r²SCAN single point, 5 runs (spin-polarised, light settings): from 22 s (12 atoms, 250 k-points) to 37 s (24 atoms, 128 k-points) on 16 vCPUs (AMD EPYC), summing to 2.5 min.", "r²SCAN relaxation, 2 runs (12 atoms, 250 k-points, spin-polarised, 6 steps): 17 to 23 s each on 16 vCPUs (AMD EPYC).", "r²SCAN single point with band energies (12 atoms, 250 k-points, bands at 69 k-points): 10 s on 16 vCPUs (AMD EPYC).", "r²SCAN single point with density of states (12 atoms, 5×5×5 k-mesh, 10×10×10 k-mesh for the density of states): 18 s on 4 vCPUs (AMD EPYC).", "r²SCAN+SOC single point with density of states (12 atoms, 5×5×5 k-mesh, 10×10×10 k-mesh for the density of states): 36 s on 16 vCPUs (AMD EPYC).", "Together these used 71 vCPU-minutes."]}}